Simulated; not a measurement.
{"step": "SiCl4* → SiCl3* + Cl*", "face": "Cu(111)", "about": "Part of a network of reactions for the thermal atomic layer deposition of Cu on itself. The slab was cut from the crystal at rev-vdW-DF2's lattice (a = 3.608 Å), and is 6.2 Å thick, with its lowest 50% of atoms held. In rev-vdW-DF2's tests of this slab with Cl, CO and an adatom, a finer k-mesh than the energies' moved an energy of adsorption by up to 0.02 eV (1.4%), a wider cell (where the site was the same) by 0.03 eV (2.2%), and more held layers by 0.04 eV (3.0%), where the percentages are of those energies' mean size.", "method": "Plane-wave PAW DFT in our DFT code. rev-vdW-DF2 made the structures and vibrations, from starts that learned potentials proposed, and r²SCAN+rVV10, optB88-vdW and RPBE are single points on those structures. optB88-vdW is close kin to rev-vdW-DF2, so their agreement shows little, and RPBE has no dispersion, so it binds large fragments too weakly. A star marks what is adsorbed. Each fragment is alone in its cell on a clean face, where a film that grows is crowded and rough. Energies are electronic, with no zero-point energy unless they say so. The slab is Cu64, with its lowest 32 atoms held, in a cell of 0.90 nm² by 25 Å, with a dipole correction. Its k-mesh is 2×2 shifted for structures and 4×4 shifted for energies, which are extrapolated from a Gaussian smearing of 0.2 eV. Each energy had a search for lower electronic states. rev-vdW-DF2's also tested for a magnet, and the other methods have spin only where it found one. Wavenumbers are with the slab held still, so by the reduced mass the stretch of a bond to one of its atoms is too low, by up to about half where that atom is much the lighter. Reactants and products are each at their lowest found, and apart, from runs that aren't among those timed here. For a metal complex that any cycle doses, a whole silane, H2, O2, O3 and N2O, that is only among the forms in which it lands from the gas. Free molecules and solids were relaxed in rev-vdW-DF2 too, in cells and meshes of their own, and each method has one cutoff for them and the slab. Atoms count as bonded within 1.22 times the sum of their covalent radii plus 0.1 Å, and hollows of different stacking aren't told apart.", "search": "The learned potential PET-MAD began 18 scans and 40 guesses with the bonds half made, and refined the lowest, which it also tried at 24 other places. Another learned potential climbed from 32 copies of the lowest tops. DFT tried 2 of the lowest paths, and a lower one may exist. Moves between sites and conformers are taken to be faster than the step. One calculator jumped between all these structures, which is the likely cause of any warning on its trajectory's energy.", "known_errors": ["Against 15 barriers of small molecules on Ru, Rh, Ir and NiAl, derived from measurements (three are those of functionals that match molecular beams, one of them RPBE), the mean absolute error was 0.41 eV (46% of the mean size) in rev-vdW-DF2, 0.50 (55%) in r²SCAN+rVV10, 0.35 (39%) in optB88-vdW and 0.16 (18%) in RPBE. On average rev-vdW-DF2 put the 7 from the gas 0.56 eV (77%) too low, the 5 splittings on the surface 0.29 eV (31%) too low and the 3 recombinations 0.28 eV (22%) too high. In rev-vdW-DF2, 29 differences between them of over 0.2 eV (0.87 on average) were 58% off, and 86% had the right sign. So rev-vdW-DF2 missed our pass mark (0.2 eV and 25%, with differences under 50% off and 85% right in sign). RPBE met it. Trends between faces are barely tested. No measured case had a halogen, a precursor or a large ligand, or was on Mo or a silicide.", "A random 162 steps were searched again on PET-MAD alone, about three times as hard and from another seed. In rev-vdW-DF2 its top was over 0.1 eV lower (about 14% of a typical barrier) in 24, and that much higher in 11. Only 10 of the lower ones were converged saddles that lead to the products, and those were at most 0.5 eV lower.", "As a test of the program alone, VASP made r²SCAN+rVV10 single points on the same structures for 1099 steps of smaller fragments without spin. Its barriers differed from our DFT code's by a mean 0.004 eV (0.6% of their mean size), and by at most 0.03."], "outcome": "The top is a saddle that was converged on DFT's forces, with a negative curvature along its mode. DFT relaxations from its two sides gave the structures before and after it. Those could stop at 0.05 eV/Å, so either may be a shelf and no true minimum.", "top_above_the_reactants_eV": {"rev-vdW-DF2": 0.79, "r²SCAN+rVV10": 0.75, "optB88-vdW": 0.84, "RPBE": 1.31, "range": "0.56 eV, 61% of their mean size (0.09 eV without RPBE)"}, "top_above_the_free_molecule_eV": {"rev-vdW-DF2": 0.41, "r²SCAN+rVV10": 0.23, "optB88-vdW": 0.33, "RPBE": 1.63, "range": "1.40 eV, 215% of their mean size (0.18 eV without RPBE)", "signs": "agree"}, "reaction_energy_eV": {"rev-vdW-DF2": -0.69, "r²SCAN+rVV10": -1.01, "optB88-vdW": -0.62, "RPBE": -0.15, "range": "0.86 eV, 139% of their mean size (0.39 eV without RPBE)", "signs": "agree"}, "rates": {"about": "By transition-state theory, at kT/h over the highest in free energy of the top and the two sides, with no tunnelling, diffusion or count of equivalent paths. Where two fragments meet, a constant is per site, and is to be multiplied by both coverages. The adsorbate's atoms vibrate harmonically on a rigid slab, with imaginary modes and those under 50 cm⁻¹ raised to that, which understates the entropy of what is loosely bound.", "°C": [200, 300, 400], "forward": {"rev-vdW-DF2_zero_point_change_to_the_top_eV": -0.04, "rev-vdW-DF2_prefactor_over_the_top_at_300_°C_per_s": "5.3e+12", "log10_rate_constant_per_s": {"rev-vdW-DF2": [4.7, 6.1, 7.2], "r²SCAN+rVV10": [5.1, 6.5, 7.4], "optB88-vdW": [4.1, 5.7, 6.8], "RPBE": [-0.8, 1.6, 3.3], "range": [5.9, 4.9, 4.1], "range_without_RPBE": [1.0, 0.8, 0.6]}}, "backward": {"rev-vdW-DF2_zero_point_change_to_the_top_eV": -0.01, "rev-vdW-DF2_prefactor_over_the_top_at_300_°C_per_s": "3.4e+12", "log10_rate_constant_per_s": {"rev-vdW-DF2": [-3.2, -0.4, 1.5], "r²SCAN+rVV10": [-6.2, -2.9, -0.6], "optB88-vdW": [-3.0, -0.3, 1.6], "RPBE": [-2.9, -0.2, 1.7], "range": [3.3, 2.7, 2.3], "range_without_RPBE": [3.2, 2.6, 2.2]}}, "from_the_gas": {"about": "Of an ideal gas that is trapped at every collision, and then either leaves or takes this step, on 15 sites a nm².", "collisions_per_site_and_s_at_10_Pa": [6200.0, 5600.0, 5200.0], "log10_chance_per_collision": {"rev-vdW-DF2": [-7.5, -6.5, -5.9], "r²SCAN+rVV10": [-5.6, -5.0, -4.6], "optB88-vdW": [-6.7, -5.9, -5.3], "RPBE": [-20.5, -17.3, -15.0], "range": [14.9, 12.3, 10.4], "range_without_RPBE": [1.9, 1.5, 1.3]}}}, "in_rev-vdW-DF2": {"apart": {"SiCl4*": "no bond to the slab", "Cl*": "Cl to 3 Cu", "SiCl3*": "Si to 1 Cu; Cl to 1 Cu"}, "along_the_path": {"before": {"eV_against_the_top_on_the_structures_mesh": -0.72, "parting_Si2–Cl4_Å": 2.04, "bonded": "no bond to the slab"}, "top": {"eV_against_the_top_on_the_structures_mesh": 0.0, "parting_Si2–Cl4_Å": 2.14, "bonded": "Si to 1 Cu; Cl to 1 Cu (×3)"}, "after": {"eV_against_the_top_on_the_structures_mesh": -1.42, "parting_Si2–Cl4_Å": 3.93, "bonded": "Si to 2 Cu; Cl to 3 Cu"}}, "at_the_top": {"bonds_to_the_slab_Å": {"Si2–Cu(s)": [2.77], "Cl3–Cu(s)": [2.6], "Cl4–Cu(s)": [2.59], "Cl5–Cu(s)": [2.6]}, "own_bonds_Å": {"Cl1–Si2": 2.09, "Si2–Cl3": 2.14, "Si2–Cl4": 2.14, "Si2–Cl5": 2.14}, "bader_charge_e": -0.29, "bader_charges_e": {"Cl1": -0.7, "Si2": 2.42, "Cl3": -0.67, "Cl4": -0.67, "Cl5": -0.67}, "work_function_eV": {"clean": 5.02, "with_it": 5.18}, "d_band_centre_of_the_bonded_atoms_when_clean_eV": -2.44, "largest_move_of_a_slab_atom_Å": 0.05, "wavenumbers_cm-1": "127i 28 28 32 50 50 101 102 158 210 211 255 448 449 467", "structure_Å": "Cl1 0.00 0.00 4.90; Si2 0.00 0.01 2.81; Cl3 -1.05 1.86 2.61; Cl4 -1.08 -1.83 2.60; Cl5 2.13 0.00 2.60; Cu(s) 0.02 0.00 0.04; Cu(s) -1.25 2.21 0.04; Cu(s) -1.25 -2.21 0.04; Cu(s) 2.57 0.00 0.04"}}, "notes": ["SiCl4* is taken as it lands from the gas, with no full bond from its Si to the slab. A form with one may be much lower, and may be the one in which it lands on another face.", "In RPBE the reactant lies above the free molecule at this structure, so that method's rates here mean little."], "run_times": ["a search for a fragment's poses with the learned potential PET-MAD (69 atoms): 508 s on 16 vCPUs (Intel Xeon).", "a search for a step's saddles with the learned potential PET-MAD (69 atoms): 871 s on 16 vCPUs (AMD EPYC).", "rev-vdW-DF2 search for a saddle and its ends in our DFT code, with the learned potential PET-MAD choosing the steps (69 atoms): 519 s on 16 vCPUs (AMD EPYC).", "rev-vdW-DF2 relaxation of a slab in our DFT code (64 atoms): 33 s on 16 vCPUs (AMD EPYC).", "rev-vdW-DF2 single point on a slab in our DFT code, with a search for lower electronic states, 3 runs (64 to 69 atoms): 22 to 601 s each on 16 vCPUs (AMD EPYC).", "r²SCAN+rVV10 single point on a slab in our DFT code, with a search for lower electronic states, 2 runs (64 to 69 atoms): 210 to 284 s each on 16 vCPUs (AMD EPYC).", "optB88-vdW single point on a slab in our DFT code, with a search for lower electronic states, 2 runs (64 to 69 atoms): 66 to 73 s each on 16 vCPUs (AMD EPYC, Intel Xeon).", "RPBE single point on a slab in our DFT code, with a search for lower electronic states, 2 runs (64 to 69 atoms): 50 to 89 s each on 16 vCPUs (AMD EPYC, Intel Xeon).", "searches for saddles and their ends with a learned potential, and not DFT (69 atoms): 14 s on one shared H100.", "rev-vdW-DF2 force constants of an adsorbate by finite differences in our DFT code (69 atoms): 437 s on 16 vCPUs (AMD EPYC)."]}